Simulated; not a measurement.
{"formula": "Fe2As", "space_group": "P4/nmm", "property": "relaxed structure and ground state", "method": {"name": "r²SCAN0", "program": "dft", "in_general": "The crystal is relaxed with density functional theory in a plane-wave PAW code, using r²SCAN0, a hybrid of r²SCAN with a quarter of exact exchange, with spin. DFT starts from a learned potential's guess (PET-MAD or PET-OMat) where that lies near the starting structure, and from the starting structure too where the guess goes far. A few collinear magnetic orders are tried wherever a moment survives, and the relaxation keeps the starting symmetry unless such an order lowers it. All this is at 0 K, for perfectly ordered crystals, without zero-point energy, spin–orbit coupling, a Hubbard U or long-range dispersion forces. Here r²SCAN relaxes each crystal first and searches its magnetic orders. r²SCAN0 then relaxes it again on a coarser k-mesh, and its energy is corrected to the usual mesh by the change that r²SCAN shows between the two. In HSE06, where we tested it, that leaves an error of about 2 meV per atom in an insulator, and up to 20 in a metal. Where both functionals give a crystal no moments and a gap of over 0.15 eV, and r²SCAN shows that the coarser mesh displaces its structure, that is corrected in the same way.", "caveats": ["In a magnetic alloy or element, r²SCAN0 has several states of the d orbitals, and one of lower symmetry may lie below this one. In our tests in HSE06 one did in four of eight such metals, by 0.04 to 0.21 eV per atom. Opposed spins can themselves lower the symmetry and reach such a state, so the difference between the two orders may be off by as much."]}, "notes": ["In a magnetic alloy or element, r²SCAN0 has several states of the d orbitals, and one of lower symmetry may lie below this one. In our tests in HSE06 one did in four of eight such metals, by 0.04 to 0.21 eV per atom. Opposed spins can themselves lower the symmetry and reach such a state, so the difference between the two orders may be off by as much.", "r²SCAN0 began from r²SCAN's result, and ran on a coarser k-mesh. Its energy is corrected to the usual mesh by the change that r²SCAN shows between the two, which in a metal leaves it uncertain by 5 to 20 meV per atom."], "structure": {"origin_choice": 2, "cell": {"a": 3.685, "c": 6.522}, "sites": [["Fe", "2a", 0.75, 0.25, 0], ["Fe", "2c", 0.25, 0.25, 0.3494], ["As", "2c", 0.25, 0.25, 0.7267]], "relaxed_in": "r²SCAN0", "starting_structure": "a measured one from the Crystallography Open Database", "before_relaxation": {"space_group": "P4/nmm", "origin_choice": 2, "cell": {"a": 3.627, "c": 5.973}, "sites": [["Fe", "2a", 0.75, 0.25, 0], ["Fe", "2c", 0.25, 0.25, 0.33], ["As", "2c", 0.25, 0.25, 0.735]]}}, "values": {"volume_Å3_per_atom": 14.76, "density_g_per_cm3": 7.0, "formation_energy_eV_per_atom": -0.131, "band_gap_eV": 0.0, "magnetic_order": "ferromagnetic", "net_spin_moment_μB_per_formula_unit": 6.84, "largest_atomic_spin_moment_μB": 3.55}, "measured": ["Measured at an unlisted temperature: a = 3.627 Å and c = 5.973 Å (Arkiv foer Kemi, Mineralogi och Geologi, B 12, 1, 1935; COD 1011298). Cells that old were often given in kX units, and so may be 0.2% too short. The relaxed volume is 12.7% larger. In the measured cell, the relaxed fractional coordinates put every atom within 0.12 Å of its measured place. One Fe atom's 4 nearest Fe in the measured crystal lie at a mean of 2.68 Å, and in the relaxed one the same atoms lie at a mean of 2.93 Å. Either the calculation or the measurement may be at fault, since published coordinates are often much less sure than the cell."], "notes_on_the_results": {"notes": ["Relaxed Fe₂As: space group P4/nmm, 6 atoms in the primitive cell, 14.76 Å³ per atom, 7.00 g/cm³", "Neighbours: Fe1 has 4 As at 2.56 Å and 8 Fe (4 at 2.61 and 4 at 2.93 Å) [FeAs₄ tetrahedron, angles 92 to 119°]. Fe2 has 5 As (1 at 2.46 and 4 at 2.65 Å) and 4 Fe at 2.93 Å. As has 9 Fe (1 at 2.46, 4 at 2.56 and 4 at 2.65 Å).", "DFT ends in this structure both from the starting structure and from a learned potential's guess. Those two relaxations were in r²SCAN, from whose result r²SCAN0 went on.", "Formation energy: −0.131 eV per atom, from ferromagnetic bcc Fe (space group Im-3m) and grey As (space group R-3m).", "Magnetism: ferromagnetic, with a net moment of 6.84 μB per formula unit (μ₀M = 1.801 T). The moments within atomic spheres, whose radii are about 0.4 of each atom's shortest bond and so grow with it, are Fe1 3.33, Fe2 3.55, As 0.14 μB. r²SCAN searched the magnetic orders from 16 collinear starts, and its best with opposed spins was then relaxed in r²SCAN0 too. In r²SCAN0 that lies 57 meV per Fe above parallel spins, give or take 30 on these k-meshes. In r²SCAN itself, the best order with opposed spins lies 4.5 meV per Fe below parallel spins.", "r²SCAN had relaxed the crystal to 13.98 Å³ per atom.", "Band gap (r²SCAN0): none, so it is a metal."]}, "run_times": {"this_calculation": ["r²SCAN single point, 19 runs: from 4 s (6 atoms, 384 k-points, light settings) to 29 s (6 atoms, 972 k-points, spin-polarised) on 4 vCPUs, summing to 4.0 min.", "r²SCAN single point, 8 runs (spin-polarised): from 9 s (12 atoms, 250 k-points, light settings) to 18 s (24 atoms, 128 k-points, light settings) on 16 vCPUs, summing to 98 s.", "r²SCAN relaxation, 6 runs (spin-polarised): from 13 s (6 atoms, 490 k-points, 8 steps) to 60 s (24 atoms, 128 k-points, 8 steps) on 16 vCPUs, summing to 2.5 min.", "r²SCAN relaxation (6 atoms, 192 k-points, spin-polarised, 6 steps): 18 s on 4 vCPUs (AMD EPYC).", "r²SCAN single point (6 atoms, 384 k-points, spin-polarised, light settings): 10 s on 4 vCPUs (AMD EPYC).", "r²SCAN0 single point, 2 runs (12 atoms, 147 k-points, spin-polarised): 5.2 to 7.2 min each on 32 vCPUs.", "r²SCAN0 single point, 2 runs (6 atoms, 294 k-points, spin-polarised): 3.3 to 7.0 min each on 16 vCPUs (AMD EPYC).", "r²SCAN0 relaxation (12 atoms, 147 k-points, spin-polarised, 7 steps): 30 min on 32 vCPUs (Intel Xeon).", "r²SCAN0 relaxation, 2 runs (6 atoms, spin-polarised): 14 min (128 k-points, 11 steps) and 22 min (294 k-points, 8 steps) on 16 vCPUs (AMD EPYC).", "Together these used 36 vCPU-hours."]}}